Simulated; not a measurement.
{"formula": "AuGaS2", "space_group": "Cc", "property": "point defect", "of": {"defect": "Ga on S's site", "site": ["S", "4a", 0.1691, 0.38, 0.1793]}, "method": {"name": "DD-RSH-CAM supercell at one k-point, with the atoms held where r²SCAN left them after a search in PBEsol, and corrected for its size", "program": "VASP 6.6.1, with our DFT code for the band gap and the permittivities, and pydefect 0.10.1 for the correction"}, "notes": ["Only the nearest neighbours are listed, so longer bonds may be left out.", "The remaining notes are on the crystal's structure and ground state.", "The gap in r²SCAN is typically 20 to 30% too narrow, by our tests.", "With spin–orbit coupling a gap in r²SCAN is usually too narrow, so it needn't be nearer the real one than the gap without."], "caution": "Some of these results are doubtful; see the notes after them.", "structure": {"cell": {"a": 8.648, "b": 8.611, "c": 6.265, "beta": 131.18}, "sites": [["Au", "4a", 0, 0.0125, 0], ["Ga", "4a", 0.0865, 0.3797, 0.4597], ["S", "4a", 0.1691, 0.38, 0.1793], ["S", "4a", 0.2568, 0.1706, 0.7707]], "relaxed_in": "r²SCAN", "starting_structure": "a calculated one from the Alexandria database"}, "values": {"host_band_gap_eV": 2.6, "stable_charges": [2, 1, 0, -1, -2, -3], "further_charges_may_be_stable": true, "transition_levels": [{"charges": "+2/+1", "above_valence_band_eV": 0.21, "below_conduction_band_eV": 2.39}, {"charges": "+1/0", "above_valence_band_eV": 1.07, "below_conduction_band_eV": 1.54}, {"charges": "0/-1", "above_valence_band_eV": 1.22, "below_conduction_band_eV": 1.38}, {"charges": "-1/-2", "above_valence_band_eV": 2.28, "below_conduction_band_eV": 0.32}, {"charges": "-2/-3", "above_valence_band_eV": 2.31, "below_conduction_band_eV": 0.29}]}, "ground_state": {"method": "r²SCAN", "program": "our DFT code", "energy_above_hull_meV_per_atom": 34, "magnetic_order": "none"}, "notes_on_the_results": {"notes": ["Charges from +3 to −3 were calculated, in a supercell of 48 atoms whose images lie 10.6 Å apart. There, at one mean-value k-point, away from Γ, VASP relaxed 26 defect structures with PBEsol, and then, with r²SCAN, the best at each charge that the defect held. A relaxation stops, often at its first step in the second functional, once it is predicted to gain under 4 meV more in the first or 8 meV in the second, and that gain is counted. One that runs out of steps may have up to 50 meV left. The size correction (after Kumagai and Oba) uses a static permittivity of 8.5 to 10.8 by axis. Of two sites it is on the one that is lowest at a charge of −3, by 0.36 eV in PBEsol. Its other charges were started only there, and on another site its levels may differ.", "VASP then ran DD-RSH-CAM on seven of the defect's structures and on the perfect cell, with the atoms held. Those are the states that were stable in r²SCAN or might become so, and the hybrid hasn't tested any other charge. The valence-band top is the perfect cell's highest level, moved by r²SCAN's step from its k-point to the true top, and the gap of 2.6 eV is DD-RSH-CAM's by our DFT code. These values leave out spin–orbit coupling, which narrows the ground state's gap by 0.15 eV. DD-RSH-CAM's share of exact exchange falls from 100% at short range to 15% at long range, which is the inverse of the crystal's electronic permittivity, and is half way between at 0.4 Å. Where a band edge is made of d levels whose shell isn't full, DD-RSH-CAM's gap can be far too wide: by 1 to 3 eV in the monoxides from MnO to NiO (Liu et al., 2020, J. Phys.: Condens. Matter 32, 015502). In our tests it is 0.7 eV too wide in TiO₂, whose shell is empty, and in LiCoO₂, whose cobalt has no moment, it is 6.5 eV where HSE06 gives 4.2.", "As the Fermi level rises through the gap, the defect's charge seems to go from +2 to +1, then 0, then −1, then −2, then −3. (+2/+1) lies 0.21 eV above the valence-band top and 2.39 eV below the conduction-band bottom. (+1/0) lies 1.07 eV above the valence-band top and 1.54 eV below the conduction-band bottom. (0/−1) lies 1.22 eV above the valence-band top and 1.38 eV below the conduction-band bottom. (−1/−2) lies 2.28 eV above the valence-band top and 0.32 eV below the conduction-band bottom. (−2/−3) lies 2.31 eV above the valence-band top and 0.29 eV below the conduction-band bottom.", "Counting from the valence-band top, the study from r²SCAN's energies, in HSE06's gap of 2.1 eV, has (+1/0) at 0.74 eV; (0/−1) at 0.97 eV; (−1/−2) at 1.93 eV; (−2/−3) at 1.97 eV. That puts (+1/0) 1.41 eV, (0/−1) 1.18 eV, (−1/−2) 0.22 eV and (−2/−3) 0.17 eV below HSE06's conduction-band bottom.", "At a charge of −3, it has 2 Au at 2.43 Å and 2 Ga at 2.45 Å, where S had 2 Ga at 2.29 to 2.32 Å and 1 Au at 2.35 Å, and lies 0.7 Å off the site. At a charge of −2, with one unpaired electron and 64% of the atoms' spin on three Ga, one Au and one S, it has 2 Au at 2.42 to 2.46 Å and 2 Ga at 2.54 to 2.73 Å, where S had 2 Ga at 2.29 to 2.32 Å and 1 Au at 2.35 Å, and lies 1.0 Å off the site. At a charge of −1, it has 2 Au at 2.44 to 2.50 Å, 1 Ga at 2.66 Å and 1 S at 2.94 Å, where S had 2 Ga at 2.29 to 2.32 Å and 1 Au at 2.35 Å (of which 1 Ga is now 3.04 Å away), and lies 1.2 Å off the site, and one Ga atom has moved 0.7 Å off its site. At a charge of 0, with one unpaired electron and 46% of the atoms' spin on two Ga, it has 2 Au at 2.44 to 2.53 Å, 1 Ga at 2.61 Å and 1 S at 2.89 Å, where S had 2 Ga at 2.29 to 2.32 Å and 1 Au at 2.35 Å (of which 1 Ga is now 3.24 Å away), and lies 1.1 Å off the site. At a charge of +1, it has 2 Au at 2.42 to 2.53 Å, 1 Ga at 2.68 Å and 1 S at 2.72 Å, where S had 2 Ga at 2.29 to 2.32 Å and 1 Au at 2.35 Å (of which 1 Ga is now 3.27 Å away), and lies 1.0 Å off the site.", "That near the valence-band top, and at so high a charge, (+2/+1) may not lie in the gap at all, given the error of the correction for the cell's size. That near the conduction-band bottom, and at so high a charge, (−2/−3) may not lie in the gap at all, given the error of the correction for the cell's size.", "The study in r²SCAN has these doubts, which the hybrid hasn't tested. A separate search, for the crystal's doping limits, found this defect lower, with a formation energy at the valence-band top of 4.48 eV at a charge of −1, though perhaps on another site. So a stable charge or a level may be missing or wrong here.", "The charges 0 and −2 are stable by 0.07 eV at most, which is within this method's error, so they may not all be stable.", "The remaining notes are on the crystal's structure and ground state.", "Learned potentials relaxed some other structures of this formula and put them higher, and DFT didn't calculate them, so one may still be lower."], "on_the_method": {"known_error": "This sort of defect wasn't checked systematically, but donors' levels deeper than 0.1 eV were 0.4 eV from measured ones on average, and anion vacancies' 0.2 eV."}}, "run_times": {"this_property": ["Our DFT code, r²SCAN DFPT permittivity and Born charges with their ground state (8 atoms, 100 k-points, further k-points of its own for the field's response): 38 s on 16 vCPUs (AMD EPYC).", "Our DFT code, RPA@r²SCAN dielectric matrix at one q-point with its ground state (8 atoms, 4 k-points, 732 empty bands, 150 eV screening cutoff): 35 s on 16 vCPUs (Intel Xeon).", "Our DFT code, DD-RSH-CAM single point (8 atoms, 60 k-points): 79 s on 16 vCPUs (Intel Xeon).", "Our DFT code, DD-RSH-CAM's screened stand-in single point with band energies (8 atoms, 60 k-points, bands at 4 k-points): 67 s on 16 vCPUs (AMD EPYC).", "Our DFT code, r²SCAN single point (8 atoms, 60 k-points): 22 s on 4 vCPUs (Intel Xeon).", "Our DFT code, HSE06 single point with band energies (8 atoms, 60 k-points, bands at 4 k-points): 75 s on 16 vCPUs (Intel Xeon).", "Our DFT code, r²SCAN single point with band energies (8 atoms, 5×5×5 k-mesh, bands at 4 k-points): 6 s on 4 vCPUs (AMD EPYC).", "Our DFT code, r²SCAN DFPT Γ-point phonons, permittivity and Born charges with their ground state (8 atoms, 100 k-points, further k-points of its own for the field's response): 90 s on 16 vCPUs (Intel Xeon).", "pydefect, finite-size charge corrections, 38 runs: 2 to 3 s each on 4 vCPUs, summing to 80 s.", "Its runs, timed or not, include those on the perfect crystal, and the semilocal search for the defect's structures."]}}